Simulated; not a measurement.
{"formula": "Pd8Bi2As", "space_group": "P4/mmm", "property": "optical response and colour of a metal", "method": {"name": "r²SCAN", "program": "dft", "known_error": "In our tests on 21 metals, its reflectance near 633 nm missed the measured one by 4 percentage points in the median, but by 19 to 28 in copper, TiN and AuAl₂, and in an earlier test by 38 in VN."}, "notes": ["The spectrum is that of independent particles, without local fields or spin–orbit coupling. The free electrons' damping isn't calculated, but taken as 0.1 eV. The transitions between bands are smeared by 0.1 eV, and their lifetimes, which would smooth peaks and dips, are left out.", "A reflectance is a flat surface's at normal incidence, and the colour is that of its mirror reflection in daylight. They and ε are means over polarisations. The film is free-standing and has that mean ε, and the sunlight is AM1.5G. The sphere is far smaller than the wavelength, and a value for a range is a mean over photon energy.", "The lowest plasmon is taken as the first energy at which ε₁ rises through zero with an ε₂ under 2, or under 5 if that zero is sharp. The strongest peak of energy loss can lie far higher. Over 8 eV ε₁ often grazes zero, so the plasmon can be many eV wide, and another zero could have counted. Its energy hasn't been tested against measurement."], "values": {"unscreened_plasma_energy_of_free_electrons_eV": 3.68, "least_unscreened_plasma_energy_over_polarisations_eV": 2.71, "polarisation_of_plasmon_and_onset": "across c", "lowest_plasmon_eV": 19.64, "interband_onset_eV": null, "reflectance_percent": {"450 nm": 58, "550 nm": 61, "633 nm": 62, "650 nm": 63}, "permittivity_at_633_nm": {"ε1": -6.0, "ε2": 27}, "interband_ε2": {"0.5 eV": 50, "0.75 eV": 33, "1 eV": 29, "1.25 eV": 34, "1.5 eV": 37, "2 eV": 26, "3 eV": 11, "5 eV": 7.0}, "plasmonic_quality_−ε1/ε2_at_633_nm": 0.23, "colour_CIELAB": {"L*": 82, "a*": 2, "b*": 2, "C*": 3}, "sunlight_absorbed_by_an_opaque_piece_percent": 39, "daylight_through_a_10_nm_film_percent": 21, "width_of_hyperbolic_range_eV": 0.0, "absorption_of_a_small_sphere_in_water_um2_per_um3": {"400 to 700 nm": 15, "700 to 1350 nm": 4.0}, "mean_interband_ε2_from_800_to_2500_nm": 35}, "structure": {"cell": {"a": 4.094, "c": 11.227}, "sites": [["Pd", "2e", 0, 0.5, 0.5], ["Pd", "2g", 0, 0, 0.3198], ["Pd", "4i", 0, 0.5, 0.1294], ["Bi", "2h", 0.5, 0.5, 0.3162], ["As", "1a", 0, 0, 0]], "relaxed_in": "r²SCAN", "starting_structure": "a guess, made by putting other elements into another crystal's structure, and relaxing or resizing it with learned potentials"}, "ground_state": {"method": "r²SCAN", "program": "dft", "energy_above_hull_meV_per_atom": 6, "magnetic_order": "none"}, "notes_on_the_results": {"notes": ["The free electrons' plasma energy is 3.68 eV (4.1 across c and 2.7 along c). The plasmon is given for light polarised across c, where the crystal conducts best. That polarisation's ε₁ first rises through zero at 0.99 eV, but with an ε₂ of 27 that is too damped to count as a plasmon. The lowest zero that is sharp, or has little loss, is the plasmon at 19.64 eV.", "For light polarised across c, the ε₂ of the transitions between bands is already over 1 at 0.3 eV, the lowest energy that is looked at, so no onset is given. A clear window, in which it stays under 1 just above the plasmon, is looked for only where the plasmon lies under 5 eV.", "At 633 nm, depending on the polarisation, it reflects 64% across c and 60% along c, a contrast of 4 points.", "The absorption of a small sphere of it in water has no strong, clear peak between 0.5 and 5 eV, but rises to 63 μm² per μm³ by 5 eV. The sphere's plasmon needs ε₁ near −3.5 and a small ε₂.", "From 7.44 eV to 7.81 eV, ε₁ is negative for one polarisation and positive for another, and that is the widest of several such stretches. But to count as hyperbolic it has to be larger in size than ε₂ in both, and no such range is 0.05 eV wide. Within that stretch it comes nearest at 7.62 eV, where ε is −0.31 + 3.7i across c and 0.28 + 3.5i along c."]}, "run_times": {"this_property": ["r²SCAN single point with independent-particle optics (11 atoms, 324 k-points, 162-point k-mesh for the optics, 195 bands, k·p interpolation between the k-points): 2.6 min on 4 vCPUs (AMD EPYC)."]}}